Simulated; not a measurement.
{"material": "amorphous Hf₇₀Mg₃₀ oxynitride with 31% N", "family": "amorphous high-κ oxides", "design": {"base": "Hf", "second": "Mg", "second_percent": 30, "third": null, "third_percent": 0, "fourth": null, "fourth_percent": 0, "nitrogen": 31}, "nominal_atomic_percent": {"Hf": 28.32, "Mg": 12.14, "N": 18.46, "O": 41.09}, "method": "The learned potential PET-MAD-S 1.6 cooled 6 melts of about 98 atoms (starting temperature 4300 to 4400 K) at 94 to 290 K/ps, with its pressure corrected to DFT's, to 45% of their starting temperature, and then to 300 K in a few ps. r²SCAN+rVV10 then relaxed each glass's atoms and volume at 0 K. Springs kept the hot anions from pairing. So fast a quench leaves more disorder than a real glass has, and the composition may really crystallise or unmix. VASP then calculated the cells in r²SCAN+rVV10 at one k-point, without spin. A cell counts as relaxed if no force is over 0.15 eV/Å. A learned potential proposes how the ions follow a strain or a field, and directions in which it slides are pinned. That can leave one cell's modulus a fifth too high. The moduli are Voigt's averages, an upper bound. Neighbours are counted within 1.32 times the cation's usual distance to its three nearest anions, and their means are over the cations. The mean bond length averages each kind of bond's median. The formation energy is from the elements' crystals and molecules, whose runs had their own cutoff and k-meshes, with no correction. The electrons' responses are plain r²SCAN's. The spectrum is of independent electrons on a finer mesh, with the empty bands raised by HSE06's shift. Tauc's line is fitted where α is 30,000 to 200,000 per cm, and no gap is given where it ends well below the cells' lowest transitions. The index is at 633 nm, from ε∞ in a finite field, with that spectrum's dispersion.", "check_against_measurements": {"summary": "Against measurements on dense films and bulk glasses of oxides and oxynitrides, this method's mean error, and its root-mean-square error in a change, were: density 1% low and 5% (45 cases); Young's modulus 18% low and 21% (29 cases); index 1% high and 3% (34 cases); dielectric constant κ 3% low and 37% (76 cases); Tauc gap 13% low and 23% (31 cases, and 1 with no value). Over amorphous materials of all sorts, they were 1% high and 2% for 50 bond lengths, and 1% high and 13% for 53 coordination numbers. No formation energy or thermal conductivity was compared.", "properties": {"density": {"bar": "met", "least_change_taken_as_resolved": "12%"}, "Young's modulus": {"bar": "missed, with an error in a change of 21% (23% among films), against a bar of 11% and 64% for predicting no change", "least_change_taken_as_resolved": "26%"}, "refractive index": {"bar": "missed, with an error in a change of 4.1% among films, against a bar of 3.5% and 19% for predicting no change", "least_change_taken_as_resolved": "7%"}, "dielectric constant κ": {"bar": "missed, with an error in a change of 37% (45% among films), against a bar of 15% and 90% for predicting no change", "least_change_taken_as_resolved": "57%"}, "Tauc gap": {"bar": "missed, with an error in a change of 23%, against a bar of 9% and 39% for predicting no change", "least_change_taken_as_resolved": "26%"}, "mean bond length": {"bar": "missed, with an error in a change of 2.7% among films, against a bar of 2% and 22% for predicting no change", "least_change_taken_as_resolved": "4%"}, "mean coordination number": {"bar": "missed, with an error in a change of 13% (15% among films), against a bar of 10% and 69% for predicting no change", "least_change_taken_as_resolved": "17%"}}}, "density_g_per_cm3": {"mean": 8.259, "standard_error": 0.037, "cells": 6}, "youngs_modulus_gpa": {"mean": 144.669, "standard_error": 3.496, "cells": 6}, "refractive_index": {"mean": 2.203, "standard_error": 0.005, "cells": 4}, "static_dielectric_constant": {"mean": 19.116, "standard_error": 0.912, "cells": 4}, "tauc_gap_ev": {"mean": 3.856, "standard_error": 0.068, "cells": 4}, "mean_coordination": {"mean": 5.477, "standard_error": 0.034, "cells": 6}, "mean_bond_length_angstrom": {"mean": 2.101, "standard_error": 0.005, "cells": 6}, "formation_energy_ev_per_atom": {"mean": -2.88, "standard_error": 0.011, "cells": 6}, "reuss_lower_bound_on_youngs_modulus_gpa": 127.46, "neighbours": {"Hf": {"N": {"number": 2.181, "median_distance_angstrom": 2.133}, "O": {"number": 3.596, "median_distance_angstrom": 2.106}}, "Mg": {"N": {"number": 1.127, "median_distance_angstrom": 2.142}, "O": {"number": 3.648, "median_distance_angstrom": 2.03}}, "N": {"Hf": {"number": 3.352, "median_distance_angstrom": 2.133}, "Mg": {"number": 0.741, "median_distance_angstrom": 2.142}}, "O": {"Hf": {"number": 2.477, "median_distance_angstrom": 2.106}, "Mg": {"number": 1.075, "median_distance_angstrom": 2.03}}}, "spectrum": {"note": "Near and below the gap it includes the defect states that so fast a quench leaves.", "photon_energy_ev": [2.9, 3.4, 3.9, 4.4, 4.9, 5.4, 5.9, 6.4, 6.9], "epsilon_2": [0.0, 0.0, 0.118, 0.53, 1.677, 2.814, 3.879, 4.499, 4.967]}, "notes_on_the_results": {"remarks": ["1 of the 6 melts showed Bragg peaks at first, and ended amorphous only when cooled again, faster.", "HSE06's highest filled and lowest empty levels at Γ, which may be a defect's, lie 3.82, 3.86, 3.67, 3.86 eV apart in the cells. It puts the six levels on each side of the gap 0.83 eV further apart, on average, than r²SCAN does.", "Tauc's line is fitted to the cells' mean r²SCAN spectrum of independent electrons, raised by that much, where α is 30,000 to 200,000 cm⁻¹. α first reaches 10,000 cm⁻¹ at 3.95 eV and 100,000 cm⁻¹ at 4.70 eV.", "The cells' own indices are 2.203, 2.196, 2.216, 2.196, and those cells' mean density is 8.208 g/cm³."]}, "run_times": ["melt and quench on the learned potential PET-MAD-S 1.6 (with VASP's single points, to correct its pressure), 6 runs (96 to 99 atoms): 3,506 to 8,001 s each on 4 vCPUs (AMD EPYC, Intel Xeon).", "r²SCAN+rVV10 relaxation in VASP, 6 runs (96 to 99 atoms): 360 to 740 s each on 16 vCPUs (AMD EPYC, Intel Xeon).", "r²SCAN response to a field in VASP, 4 runs (96 to 99 atoms): 803 to 1,455 s each on 16 vCPUs (AMD EPYC, Intel Xeon).", "r²SCAN+rVV10 force constants in VASP, 4 runs (96 to 99 atoms): 467 to 797 s each on 16 vCPUs (AMD EPYC, Intel Xeon).", "r²SCAN+rVV10 elastic constants in VASP, 6 runs (96 to 99 atoms): 842 to 3,415 s each on 16 vCPUs (AMD EPYC, Intel Xeon).", "HSE06 levels in VASP, 4 runs (96 to 99 atoms): 194 to 282 s each on 16 vCPUs (AMD EPYC, Intel Xeon).", "r²SCAN optical spectrum in VASP, 4 runs (96 to 99 atoms): 539 to 571 s each on 16 vCPUs (AMD EPYC, Intel Xeon)."]}